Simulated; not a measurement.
{"formula": "Sc5Mg2Co2Pd", "space_group": "P4/mbm", "property": "magnetic ordering temperature, exchange couplings and magnons", "method": {"name": "r²SCAN linear response, with a classical Monte Carlo", "program": "The DFT code and UppASD 6.0.2"}, "notes": ["The spins are turned slightly, with all the electrons free to relax, and the energy is mapped on E = −Σ J e·e over pairs of unit vectors, so a positive J favours parallel spins.", "The Curie–Weiss temperature is much rougher than an ordering temperature, and can have the wrong sign where couplings compete.", "A coupling's neighbours are the number of such pairs that an atom of its first site has, on average.", "An element's sites are numbered as they come in the structure.", "The remaining notes are on the crystal's structure and ground state.", "r²SCAN puts the magnetic metals Cr, Fe and Co too low in energy beside many of their compounds, so one that has been made can seem unstable, most of all where that element is among its competing phases.", "r²SCAN can give a metal moments that are too large, or that the real one lacks, and can choose the wrong order."], "caution": "Some of these results are doubtful; see the notes after them.", "values": {"neel_temperature_K": 198, "mean_field_temperature_K": 329, "curie_weiss_temperature_K": 282, "model_keeps_the_order": true, "magnon_bandwidth_meV": 352, "fastest_magnon_speed_km_per_s": 52, "mean_spins_by_hirshfeld_partitioning_μB": {"Co": 0.69}, "chief_couplings": [{"pair": "Co–Co", "distance_Å": 3.26, "neighbours": 2, "spins": "parallel", "J_meV": 22.9}, {"pair": "Co–Co", "distance_Å": 4.08, "neighbours": 1, "spins": "parallel", "J_meV": 5.2}, {"pair": "Co–Co", "distance_Å": 6.51, "neighbours": 2, "spins": "parallel", "J_meV": 10.2}, {"pair": "Co–Co", "distance_Å": 6.88, "neighbours": 8, "spins": "opposed", "J_meV": -0.38}, {"pair": "Co–Co", "distance_Å": 9.77, "neighbours": 2, "spins": "parallel", "J_meV": 2.9}]}, "structure": {"cell": {"a": 10.954, "c": 3.256}, "sites": [["Sc", "2c", 0, 0.5, 0.5], ["Sc", "8j", 0.0698, 0.2034, 0.5], ["Mg", "4g", 0.1761, 0.6761, 0], ["Co", "4g", 0.3682, 0.8682, 0], ["Pd", "2a", 0, 0, 0]], "relaxed_in": "r²SCAN", "starting_structure": "a calculated one from the Alexandria database"}, "ground_state": {"method": "r²SCAN", "program": "dft", "energy_above_hull_meV_per_atom": 92, "magnetic_order": "antiferromagnetic"}, "notes_on_the_results": {"notes": ["In this calculation it is a metal. The moments on Sc1 (0.19 μB) and Sc2 (0.18 μB) count as induced, and not as spins. Induced moments are by Hirshfeld's partitioning. The spins of Co are given the atoms' own moments, by Hirshfeld's partitioning, since the DFT code's figure for the moment that turns with each is much smaller, or of the other sign. The magnons depend on that choice, and are rough.", "All of one atom's couplings add up to: Co +85.0 meV. In such a sum each counts as positive where it favours this order. The model fades them out between 12 and 24 Å, and each sum is of the faded ones, though the chief couplings are given whole. In the model, parallel spins lie 6.0 meV per spin above this order, with the structure held.", "In the model this order is stable against every small turn, so no spiral, canting or other order lies lower.", "Moments this small change their size as they turn, which the model leaves out, so the temperatures may be wrong by a factor of two or more.", "The magnons are from linear spin-wave theory without anisotropy. The long waves' speed in the slowest direction couldn't be settled. The higher magnons would be broadened by the electrons' spin flips. The model holds these small moments at a fixed size, so its magnons may be far off.", "The response is on a k-mesh of 256 points, with a smearing of 0.1 eV.", "A metal's distant couplings converge slowly. In our test on 142 metals of up to 16 atoms, by the force theorem, a k-mesh 1.5 times as fine, with the couplings faded out by 36 Å, changed the mean-field temperature by a median 1%. It changed those stiffnesses and magnon speeds that we would give as values by a median 3%, and one in ten by over 14%, and it reversed the order's stability against small turns in 9 of the metals."]}, "run_times": {"this_property": ["r²SCAN single point (20 atoms, 40 k-points, spin-polarised, light settings): 70 s on 4 vCPUs (Intel Xeon).", "r²SCAN single point with exchange couplings (20 atoms, 256 k-points, spin-polarised): 13 min on 16 vCPUs (Intel Xeon).", "UppASD, classical Heisenberg Monte Carlo temperature scan with the model's ground state and spin waves (4 spins and 1,166 couplings per cell, supercells of some thousands of spins): 4.5 min on 2 vCPUs (AMD EPYC).", "Together these used 3.6 vCPU-hours."]}}